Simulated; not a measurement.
{"formula": "ZrPdZn2", "space_group": "P2_1/m", "property": "Bader charges", "method": {"name": "r²SCAN, with Bader's analysis of the density", "program": "our DFT code", "known_error": "In our tests on over 100 crystals, our DFT code's and VASP's mean charges of an element differed by 0.01 e in the median, and by about 0.3 e at most, in perchlorates, where our DFT code's match a calculation with all the electrons."}, "notes": ["A Bader charge is not an oxidation state: in a salt it's usually smaller, and in an alloy it also counts how the atoms share the space.", "Our own script averages the atoms' charges, and gives any maximum of the density on a bond between two like atoms of a non-metal or metalloid to those atoms.", "Electrons between the atoms, as in an electride, count as an atom's unless the density has a maximum there."], "values": {"mean_charges_e": {"Zr": 1.56, "Pd": -1.2, "Zn": -0.18}, "mean_basin_volumes_Å3": {"Zr": 15.4, "Pd": 20.3, "Zn": 15.0}}, "structure": {"cell": {"a": 4.304, "b": 6.506, "c": 5.148, "beta": 114.35}, "sites": [["Zr", "2e", 0.0844, 0.25, 0.1679], ["Pd", "2e", 0.7949, 0.25, 0.5872], ["Zn", "4f", 0.3751, 0.0559, 0.749]], "relaxed_in": "r²SCAN", "starting_structure": "a calculated one from the Alexandria database"}, "ground_state": {"method": "r²SCAN", "program": "our DFT code", "energy_above_hull_meV_per_atom": 52, "magnetic_order": "none"}, "notes_on_the_results": {"notes": ["The remaining notes are on the crystal's structure and ground state.", "The crystal's structure is within 0.1 Å of space group Cmcm."]}, "run_times": {"this_property": ["Our DFT code, r²SCAN single point with Bader charges (8 atoms, 720 k-points): 24 s on 16 vCPUs (Intel Xeon)."]}}